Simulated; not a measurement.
{"formula": "InGa5As4", "space_group": "R3m", "property": "optical response and colour of a metal", "method": {"name": "r²SCAN+rVV10", "program": "dft", "known_error": "In our tests on 21 metals, its reflectance near 633 nm missed the measured one by 4 percentage points in the median, but by 19 to 28 in copper, TiN and AuAl₂, and in an earlier test by 38 in VN."}, "notes": ["The spectrum is that of independent particles, without local fields or spin–orbit coupling. The free electrons' damping isn't calculated, but taken as 0.1 eV. The transitions between bands are smeared by 0.1 eV, and their lifetimes, which would smooth peaks and dips, are left out.", "A reflectance is a flat surface's at normal incidence, and the colour is that of its mirror reflection in daylight. They and ε are means over polarisations. The film is free-standing and has that mean ε, and the sunlight is AM1.5G. The sphere is far smaller than the wavelength, and a value for a range is a mean over photon energy.", "The lowest plasmon is taken as the first energy at which ε₁ rises through zero with an ε₂ under 2, or under 5 if that zero is sharp. The strongest peak of energy loss can lie far higher. Over 8 eV ε₁ often grazes zero, so the plasmon can be many eV wide, and another zero could have counted. Its energy hasn't been tested against measurement."], "structure": {"cell": {"a": 3.966, "c": 51.938}, "sites": [["In", "3a", 0, 0, 0], ["Ga", "3a", 0, 0, 0.0508], ["Ga", "3a", 0, 0, 0.24], ["Ga", "3a", 0, 0, 0.4475], ["Ga", "3a", 0, 0, 0.6363], ["Ga", "3a", 0, 0, 0.8437], ["As", "3a", 0, 0, 0.1931], ["As", "3a", 0, 0, 0.4006], ["As", "3a", 0, 0, 0.5897], ["As", "3a", 0, 0, 0.7968]], "relaxed_in": "r²SCAN+rVV10", "starting_structure": "a calculated one from the Materials Project"}, "values": {"unscreened_plasma_energy_of_free_electrons_eV": 2.9, "least_unscreened_plasma_energy_over_polarisations_eV": 0.43, "polarisation_of_plasmon_and_onset": "across c", "lowest_plasmon_eV": 14.92, "interband_onset_eV": 0.52, "reflectance_percent": {"450 nm": 42, "550 nm": 36, "633 nm": 33, "650 nm": 33}, "permittivity_at_633_nm": {"ε1": 12, "ε2": 6.4}, "interband_ε2": {"0.5 eV": 0.79, "0.75 eV": 2.6, "1 eV": 4.6, "1.25 eV": 5.7, "1.5 eV": 5.0, "2 eV": 6.6, "3 eV": 13, "5 eV": 13}, "colour_CIELAB": {"L*": 67, "a*": -2, "b*": -7, "C*": 7}, "sunlight_absorbed_by_an_opaque_piece_percent": 63, "daylight_through_a_10_nm_film_percent": 40, "width_of_hyperbolic_range_eV": 0.44, "absorption_of_a_small_sphere_in_water_um2_per_um3": {"400 to 700 nm": 7.5, "700 to 1350 nm": 5.9}, "mean_interband_ε2_from_800_to_2500_nm": 4.0}, "ground_state": {"method": "r²SCAN+rVV10", "program": "dft", "energy_above_hull_meV_per_atom": 61, "magnetic_order": "none"}, "notes_on_the_results": {"notes": ["The free electrons' plasma energy is 2.90 eV (3.5 across c and 0.4 along c). The plasmon is given for light polarised across c, where the crystal conducts best. That polarisation's ε₁ first rises through zero at 0.90 eV, but with an ε₂ of 6.7 that is too damped to count as a plasmon. The lowest zero that is sharp, or has little loss, is the plasmon at 14.92 eV.", "Up to 8 eV, the mean ε₂ of the transitions between bands has a local peak of 19 at 4.7 eV. For light polarised across c, the ε₂ of the transitions between bands first reaches 1 at 0.52 eV. A clear window, in which it stays under 1 just above the plasmon, is looked for only where the plasmon lies under 5 eV.", "At 633 nm, by axis, ε is 8.9 + 4.5i across c and 19 + 10i along c. Depending on the polarisation, it reflects 28% across c and 43% along c, a contrast of 15 points.", "Between 0.5 and 5 eV, a small sphere of it in water absorbs with its most prominent peak at 0.80 eV, where its cross-section for each volume is 9.4 μm² per μm³ and ε is −3.2 + 6.2i for the polarisation that absorbs most. By 5 eV that cross-section has risen further, to 41. The sphere's plasmon needs ε₁ near −3.5 and a small ε₂.", "From 0.3 eV, the lowest energy that is looked at, to 0.74 eV the crystal is hyperbolic: ε₁ is negative for one polarisation and positive for another, and in both larger in size than ε₂. The loss matters least at 0.45 eV, where ε is −44 + 14i across c and 17 + 0.63i along c. Its upper end is set by the negative ε₁, and just beyond it ε is −5.8 + 5.9i across c."]}, "run_times": {"this_property": ["r²SCAN+rVV10 single point with independent-particle optics (10 atoms, 242 k-points, 66 empty bands, k·p interpolation between the k-points): 43 min on 4 vCPUs (AMD EPYC)."]}}